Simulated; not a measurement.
{"formula": "Cs2KGa9", "space_group": "I-4m2", "property": "orbital make-up of the electronic states", "method": {"name": "r²SCAN, with Löwdin's projections of the states", "program": "our DFT code", "known_error": "In our tests on 61 crystals, our DFT code and VASP agreed within 0.05 eV on a centre and 1 point on a share nine times in ten, but another choice of orbitals often changes a share by 10 to 60% of itself, and typically moves a centre by 0.1 eV, or by 0.3 for an early metal's d and 0.7 for a metal's p."}, "notes": ["Our DFT code projects the states on free atoms' orbitals, made orthogonal by Löwdin's method, and our own script averages over energy, so counts and shares are approximate.", "A shell's centre is the mean energy of the middle 80% of its filled states, over all its element's atoms, and its marks are the means around their 10% and 90% points. Its count includes its share of the bonds, so a formally empty shell has one too.", "Energies are from the valence-band top, and states are counted down to −17 eV. A shell may have gaps between its marks, so its centre is a mean and needn't be a level. Weight in a distant band can pull a mark far out, and the centre too.", "The shares of the highest filled and the lowest empty state are means over any states that are degenerate with them. Those within 0.3 eV can differ, since a flatter band nearby can outweigh that state.", "The rest of the states lies in shells that aren't named, such as most elements' outer s, or in no orbital, as between the atoms. Most metals' empty p shells aren't projected on, so their neighbours' counts and shares take in part of that weight.", "The empty d shell of Cs isn't projected on, so the other atoms' shares take in part of that weight.", "These states are calculated without spin–orbit coupling, which would split Cs 5p."], "caution": "The crystal's structure or ground state is in some doubt; see the notes after the results.", "structure": {"cell": {"a": 6.371, "c": 14.931}, "sites": [["Cs", "4e", 0, 0, 0.1234], ["K", "2c", 0, 0.5, 0.25], ["Ga", "2d", 0, 0.5, 0.75], ["Ga", "8i", 0.1919, 0, 0.3593], ["Ga", "8i", 0.2918, 0, 0.5265]], "relaxed_in": "r²SCAN", "starting_structure": "a calculated one, made by putting other elements into a structure from the Materials Project or the Crystallography Open Database and relaxing it with the learned potential PET-OMat"}, "values": {"filled_shells": {"Cs 5p": {"electrons_per_atom": 5.9, "centre_eV": -9.91, "lower_mark_eV": -10.5, "upper_mark_eV": -8.7}, "K 3p": {"electrons_per_atom": 6.0, "centre_eV": -15.74, "lower_mark_eV": -15.8, "upper_mark_eV": -15.7}, "Ga 4s": {"electrons_per_atom": 1.1, "centre_eV": -6.16, "lower_mark_eV": -9.9, "upper_mark_eV": -2.7}, "Ga 4p": {"electrons_per_atom": 2.2, "centre_eV": -3.02, "lower_mark_eV": -8.4, "upper_mark_eV": -0.7}}, "shares_within_0.3_eV_of_the_valence_band_top_percent": {"Ga 4p": 87, "Ga 4s": 9, "the rest": 5}, "shares_within_0.3_eV_of_the_conduction_band_bottom_percent": {"Ga 4p": 64, "Ga 4s": 26, "the rest": 10}, "shares_of_the_highest_filled_state_percent": {"Ga 4p": 94, "Ga 4s": 3, "the rest": 4}, "shares_of_the_lowest_empty_state_percent": {"Ga 4s": 47, "Ga 4p": 44, "the rest": 9}}, "ground_state": {"method": "r²SCAN", "program": "our DFT code", "energy_above_hull_meV_per_atom": 0, "magnetic_order": "none"}, "notes_on_the_results": {"notes": ["The highest energy at which Cs 5p holds most of the states is −9.29 eV, and the next band begins 0.80 eV above that. The highest energy at which K 3p holds most of the states is −15.69 eV, and the next band begins 0.20 eV above that.", "The remaining notes are on the crystal's structure and ground state.", "In r²SCAN, a gap as narrow as this crystal's is often half the real one, or less."]}, "run_times": {"this_property": ["Our DFT code, r²SCAN single point with density of states (12 atoms, 5×5×5 k-mesh, 10×10×10 k-mesh for the density of states): 71 s on 16 vCPUs (Intel Xeon)."]}}